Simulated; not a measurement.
{"formula": "Pt12AgGa3", "space_group": "P4/mmm", "property": "Bader charges", "method": {"name": "r²SCAN, with Bader's analysis of the density", "program": "our DFT code", "known_error": "In our tests on over 100 crystals, our DFT code's and VASP's mean charges of an element differed by 0.01 e in the median, and by about 0.3 e at most, in perchlorates, where our DFT code's match a calculation with all the electrons."}, "notes": ["Sites are numbered by element in the order of the structure's list, and are given only where an element's atoms differ by 0.05 e or more.", "A Bader charge is not an oxidation state: in a salt it's usually smaller, and in an alloy it also counts how the atoms share the space.", "Our own script averages the atoms' charges, and gives any maximum of the density on a bond between two like atoms of a non-metal or metalloid to those atoms.", "Electrons between the atoms, as in an electride, count as an atom's unless the density has a maximum there.", "The values leave out spin–orbit coupling."], "structure": {"cell": {"a": 3.928, "c": 15.678}, "sites": [["Pt", "1a", 0, 0, 0], ["Pt", "1b", 0, 0, 0.5], ["Pt", "2g", 0, 0, 0.2533], ["Pt", "4i", 0, 0.5, 0.1304], ["Pt", "4i", 0, 0.5, 0.3759], ["Ag", "1c", 0.5, 0.5, 0], ["Ga", "1d", 0.5, 0.5, 0.5], ["Ga", "2h", 0.5, 0.5, 0.2505]], "relaxed_in": "r²SCAN", "starting_structure": "a calculated one from the Alexandria database"}, "values": {"mean_charges_e": {"Pt": -0.28, "Ag": 0.33, "Ga": 1.02}, "charges_of_unlike_sites_e": {"Pt1": -0.16, "Pt2": -0.33, "Pt3": -0.3, "Pt4": -0.24, "Pt5": -0.33}, "mean_basin_volumes_Å3": {"Pt": 16.5, "Ag": 13.4, "Ga": 10.2}}, "ground_state": {"method": "r²SCAN", "program": "our DFT code", "energy_above_hull_meV_per_atom": 43, "magnetic_order": "none"}, "run_times": {"this_property": ["Our DFT code, r²SCAN single point with Bader charges (16 atoms, 864 k-points): 29 s on 16 vCPUs (Intel Xeon)."]}}